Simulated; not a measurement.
{"material": "amorphous SiO₂/largely crystalline HfO₂ with an oxide layer of 50% Cs and 50% Sc", "family": "dipole layers between amorphous silica and largely crystalline hafnia", "design": {"dopant": "Cs", "codopant": "Sc", "share": 50}, "added_cations_1e14_per_cm2": {"Cs": 3.63, "Sc": 3.63}, "method": "Learned potentials made this structure. NEP89 quenched the two films, and PET-MAD relaxed them, and then, with every mass set to 25 u, melted the middle of the stack at 5000 K, held it at 3200 K for 4.5 ps, cooled it to 1400 K in 9 ps and then to 100 K, and relaxed it. r²SCAN at 500 eV (PAW, Γ point, dipole correction) then relaxed it for up to 12 steps, towards 0.12 eV/Å. Atoms tagged 0 stayed where the potentials put them, and those tagged 2 moved as one body. The undoped stacks' and crystalline oxides' values were calculated beforehand in the DFT code, with the same PAW files. A threshold shift is the vacuum step of a blank, which is the same stack with a layer of HfO₂, less this stack's.", "check_against_measurements": "This method missed its check: for six elements, differences between mean shifts were 0.32 V off, where 0.25 was allowed and predicting no change gives 0.44. That supports a large change's direction, and not its size. The other quantities are unchecked. No measured shift was compared for Cs. Measured with Sc alone, in other stacks: −0.05 V for a whole film of its oxide, with fixed charge taken out (Adachi et al., ECS Transactions 11(4), 157, 2007).", "limits": "There is no silicon channel, gate metal or fixed charge, and the layer was put at the interface by hand. The potentials have no explicit long-range electrostatics. PET-MAD's energies favour large dipoles more than r²SCAN's do, so it probably exaggerates differences between layers. The slab's free faces can set its gap. The melt's height is fixed by an assumed volume for each oxide, which the added thickness mostly repeats.", "note": "This is one small glass. Its step scatters from glass to glass by 0.6 to 1.2 V, depending on the layer, so only the mean of many is a prediction. A state's shares are as the DFT code divides it among the atoms, and another division would give other shares.", "zero_of_the_shifts": "The blank only adds HfO₂ to HfO₂, which should shift nothing, yet its vacuum step lies 0.26 ± 0.05 V from that of the stack with no layer, for an unknown cause. So the zero of these shifts is unsure by about that much, and those from the blank were mostly more negative than the measured ones.", "threshold_shift_of_all_cells_V": {"mean": -1.004, "standard_error": 0.094, "cells": 127, "mean_from_the_stack_with_no_layer": -0.738}, "r2SCAN": {"vacuum_step_hafnia_less_silica_eV": -1.309, "slab_gap_eV": 3.236, "highest_filled_state_shares": {"O": 0.92, "Si": 0.05, "Hf": 0.0, "Sc": 0.0, "Cs": 0.03}, "lowest_empty_state_shares": {"O": 0.4, "Si": 0.0, "Hf": 0.55, "Sc": 0.05, "Cs": 0.0}, "threshold_shift_V": 0.513, "largest_force_left_eV_per_angstrom": 0.106, "dopants": {"Cs": {"effective_coordination_number": 6.01, "oxygen_bond_angstrom": 3.15, "share_of_its_oxygens_on_Si": 0.91, "share_of_its_oxygens_on_Hf": 0.23}, "Sc": {"effective_coordination_number": 4.66, "oxygen_bond_angstrom": 2.049, "share_of_its_oxygens_on_Si": 0.5, "share_of_its_oxygens_on_Hf": 0.56}}, "Si_O_Si_bridges": 41, "oxygens_on_one_Si": 15, "O_O_bonds": 0}, "structure_from_the_learned_potentials": {"cell_angstrom": [10.5, 10.5, 30.0], "elements": "O Si O O Si O O O Si O O O Si Si O O Si O O Si Si Si O O O O O O O Si Si O O Si O Si Si O Si O O O O O O O Si O O Si O Si O Si O Si O O O Si O O O Si O O Si Si O O O O O O Hf O O Hf O Hf O Hf O O Hf O O O O O O Hf O O Hf Hf O O Hf O Hf O O O O O O Hf Hf Hf O Hf O Hf Hf O Hf O O O O Hf O O O Hf Hf O O Hf O O O Hf O O Hf O O O Hf O O O Sc Sc O O O O Cs O Cs O Sc Cs Cs O Sc O", "tags": "1110100111100111100000000110110111001101000010001111101001101001000010112221222212112121221121211111221121111122211211221122122112221211122212211111111111111111", "positions_angstrom": [[1.222, 8.388, 15.917], [8.256, 9.074, 17.597], [5.963, 6.127, 9.353], [5.727, 4.44, 7.541], [6.392, 9.03, 13.498], [9.86, 3.636, 6.142], [4.069, 10.345, 7.88], [7.335, 7.918, 10.542], [9.281, 9.792, 12.332], [6.855, 3.799, 9.857], [6.207, 7.491, 12.821], [3.89, 1.062, 5.538], [5.192, 7.603, 6.326], [7.211, 2.216, 9.925], [0.714, 5.542, 10.507], [3.174, 5.902, 9.472], [1.622, 6.562, 9.541], [2.062, 2.992, 5.89], [9.553, 6.292, 6.3], [6.739, 4.906, 8.699], [4.602, 10.347, 6.335], [10.162, 10.208, 6.767], [0.714, 2.523, 8.078], [4.682, 3.587, 5.453], [3.867, 2.398, 7.796], [7.918, 9.558, 13.276], [2.09, 3.335, 10.593], [0.279, 1.008, 5.97], [7.547, 2.064, 11.553], [8.461, 8.644, 9.589], [3.622, 2.554, 6.177], [1.623, 7.994, 10.133], [7.172, 7.736, 17.23], [5.937, 8.208, 11.314], [6.201, 0.14, 6.502], [4.479, 6.776, 9.169], [1.542, 1.442, 16.195], [8.705, 1.974, 9.256], [4.22, 1.172, 8.822], [3.383, 1.061, 10.166], [7.399, 4.626, 5.565], [4.439, 8.884, 5.628], [8.222, 4.952, 8.012], [5.248, 6.187, 5.531], [5.857, 1.433, 9.365], [1.017, 6.368, 8.007], [5.783, 4.693, 5.949], [9.318, 7.638, 8.635], [1.18, 4.321, 12.896], [0.905, 4.177, 11.326], [0.746, 1.168, 10.336], [2.136, 1.746, 10.936], [10.323, 8.855, 13.094], [8.778, 4.847, 6.466], [5.646, 9.652, 12.114], [7.301, 9.563, 7.005], [8.658, 9.953, 6.226], [9.682, 0.865, 12.483], [2.871, 0.729, 16.86], [10.303, 7.266, 7.391], [9.244, 3.007, 13.677], [10.142, 0.188, 8.322], [4.367, 7.405, 7.696], [9.018, 2.354, 12.232], [7.586, 9.566, 8.608], [0.325, 8.695, 6.737], [10.347, 1.604, 9.089], [0.586, 2.57, 6.462], [9.957, 3.305, 11.227], [6.732, 8.081, 6.603], [9.212, 9.483, 10.744], [4.659, 7.886, 10.4], [8.76, 9.418, 22.532], [5.26, 6.695, 22.731], [1.761, 8.17, 24.117], [0.035, 7.957, 20.768], [3.502, 1.774, 24.541], [0.007, 0.333, 23.011], [5.254, 4.166, 22.535], [0.007, 5.582, 23.018], [3.749, 7.69, 17.03], [5.262, 8.169, 24.122], [3.496, 5.297, 20.835], [3.53, 0.048, 20.844], [7.008, 0.331, 23.018], [3.572, 2.751, 20.558], [7.006, 1.771, 24.546], [0.213, 1.398, 17.119], [0.01, 9.465, 24.484], [1.758, 6.695, 22.729], [7.132, 8.063, 20.541], [8.736, 3.927, 20.396], [1.757, 1.446, 22.725], [8.732, 2.471, 18.79], [8.754, 2.918, 24.122], [1.775, 9.112, 20.498], [5.187, 5.156, 18.844], [1.718, 5.277, 18.891], [7.128, 1.276, 19.117], [3.511, 7.957, 20.637], [1.755, 2.917, 24.118], [7.014, 9.465, 24.494], [9.085, 7.975, 18.664], [6.885, 10.139, 17.706], [3.51, 7.025, 24.541], [5.326, 7.642, 18.958], [10.495, 2.822, 20.577], [5.278, 3.85, 20.367], [0.039, 1.331, 19.124], [3.564, 6.507, 19.131], [0.007, 1.77, 24.542], [3.508, 5.582, 23.016], [8.759, 6.696, 22.73], [3.456, 1.214, 19.064], [1.811, 3.865, 20.391], [8.757, 1.448, 22.729], [0.068, 6.526, 19.312], [4.492, 9.928, 18.562], [3.512, 9.468, 24.492], [0.012, 7.023, 24.545], [1.808, 2.433, 18.891], [8.859, 9.126, 20.49], [5.266, 9.416, 22.536], [5.258, 1.444, 22.732], [7.017, 5.288, 20.848], [8.761, 8.169, 24.119], [7.007, 5.581, 23.019], [0.026, 5.31, 20.905], [1.731, 7.763, 18.846], [3.507, 0.332, 23.015], [6.998, 4.214, 24.496], [1.764, 9.416, 22.531], [8.914, 10.365, 18.849], [5.254, 2.919, 24.12], [6.916, 0.072, 20.736], [0.001, 0.054, 20.892], [5.229, 9.098, 20.398], [8.749, 4.168, 22.538], [7.012, 7.021, 24.547], [1.755, 4.166, 22.535], [5.451, 8.735, 17.038], [0.0, 4.213, 24.492], [3.503, 4.216, 24.493], [7.017, 2.778, 20.587], [2.295, 9.054, 17.3], [10.462, 9.459, 15.014], [2.218, 1.546, 12.515], [1.662, 10.354, 18.944], [5.312, 2.109, 18.759], [8.992, 9.413, 16.249], [2.611, 8.16, 12.74], [5.737, 9.208, 14.95], [9.624, 4.186, 16.323], [8.867, 5.352, 18.909], [7.031, 6.522, 19.181], [8.904, 6.078, 12.547], [4.635, 1.743, 14.213], [1.069, 0.613, 14.849], [0.91, 2.476, 13.747], [1.786, 2.893, 15.499]]}, "structure_after_r2SCAN": {"cell_angstrom": [10.5, 10.5, 30.0], "elements": "O Si O O Si O O O Si O O O Si Si O O Si O O Si Si Si O O O O O O O Si Si O O Si O Si Si O Si O O O O O O O Si O O Si O Si O Si O Si O O O Si O O O Si O O Si Si O O O O O O Hf O O Hf O Hf O Hf O O Hf O O O O O O Hf O O Hf Hf O O Hf O Hf O O O O O O Hf Hf Hf O Hf O Hf Hf O Hf O O O O Hf O O O Hf Hf O O Hf O O O Hf O O Hf O O O Hf O O O Sc Sc O O O O Cs O Cs O Sc Cs Cs O Sc O", "tags": "1110100111100111100000000110110111001101000010001111101001101001000010112221222212112121221121211111221121111122211211221122122112221211122212211111111111111111", "positions_angstrom": [[1.447, 8.572, 15.963], [8.515, 9.176, 17.586], [5.957, 6.119, 9.356], [5.727, 4.44, 7.541], [6.456, 9.032, 13.472], [9.86, 3.636, 6.142], [4.069, 10.345, 7.88], [7.367, 7.895, 10.537], [9.335, 9.806, 12.335], [6.847, 3.795, 9.853], [6.22, 7.496, 12.812], [3.89, 1.062, 5.538], [5.192, 7.603, 6.326], [7.214, 2.218, 9.937], [0.679, 5.617, 10.487], [3.166, 5.924, 9.49], [1.625, 6.607, 9.528], [2.062, 2.992, 5.89], [9.553, 6.292, 6.3], [6.739, 4.906, 8.699], [4.602, 10.347, 6.335], [10.162, 10.208, 6.767], [0.714, 2.523, 8.078], [4.682, 3.587, 5.453], [3.867, 2.398, 7.796], [7.984, 9.524, 13.257], [2.049, 3.405, 10.519], [0.279, 1.008, 5.97], [7.554, 2.094, 11.571], [8.474, 8.647, 9.588], [3.622, 2.554, 6.177], [1.639, 8.066, 10.044], [7.464, 7.816, 17.166], [5.974, 8.205, 11.301], [6.201, 0.14, 6.502], [4.479, 6.776, 9.169], [1.782, 1.597, 16.152], [8.709, 1.974, 9.269], [4.22, 1.172, 8.822], [3.365, 1.099, 10.157], [7.399, 4.626, 5.565], [4.439, 8.884, 5.628], [8.222, 4.952, 8.012], [5.248, 6.187, 5.531], [5.851, 1.433, 9.388], [1.017, 6.368, 8.007], [5.783, 4.693, 5.949], [9.318, 7.638, 8.635], [1.191, 4.394, 12.845], [0.882, 4.247, 11.284], [0.752, 1.189, 10.34], [2.13, 1.833, 10.896], [10.418, 8.93, 13.112], [8.778, 4.847, 6.466], [5.732, 9.671, 12.082], [7.301, 9.563, 7.005], [8.658, 9.953, 6.226], [9.689, 0.89, 12.469], [3.116, 0.912, 16.81], [10.303, 7.266, 7.391], [9.256, 3.029, 13.691], [10.142, 0.188, 8.322], [4.367, 7.405, 7.696], [9.036, 2.384, 12.244], [7.586, 9.566, 8.608], [0.325, 8.695, 6.737], [10.347, 1.604, 9.089], [0.586, 2.57, 6.462], [9.954, 3.344, 11.232], [6.732, 8.081, 6.603], [9.239, 9.479, 10.75], [4.692, 7.906, 10.384], [9.075, 9.548, 22.51], [5.575, 6.825, 22.709], [2.076, 8.299, 24.095], [0.328, 8.097, 20.752], [3.817, 1.903, 24.519], [0.322, 0.463, 22.989], [5.568, 4.296, 22.512], [0.322, 5.712, 22.996], [4.015, 7.74, 17.082], [5.577, 8.298, 24.099], [3.816, 5.423, 20.812], [3.846, 0.189, 20.806], [7.323, 0.461, 22.996], [3.885, 2.883, 20.525], [7.321, 1.901, 24.524], [0.479, 1.547, 17.108], [0.325, 9.594, 24.462], [2.073, 6.824, 22.707], [7.448, 8.201, 20.522], [9.05, 4.068, 20.379], [2.072, 1.575, 22.703], [9.033, 2.631, 18.784], [9.069, 3.048, 24.1], [2.077, 9.257, 20.475], [5.503, 5.29, 18.822], [2.026, 5.43, 18.877], [7.446, 1.42, 19.134], [3.822, 8.096, 20.605], [2.07, 3.047, 24.096], [7.328, 9.594, 24.472], [9.38, 8.137, 18.636], [7.118, 10.15, 17.841], [3.825, 7.155, 24.519], [5.646, 7.778, 18.951], [10.806, 2.967, 20.566], [5.58, 3.987, 20.351], [0.343, 1.481, 19.111], [3.863, 6.659, 19.084], [0.322, 1.9, 24.52], [3.823, 5.712, 22.994], [9.074, 6.825, 22.708], [3.754, 1.362, 19.014], [2.128, 4.013, 20.369], [9.072, 1.578, 22.707], [0.377, 6.672, 19.3], [4.678, 10.02, 18.484], [3.827, 9.597, 24.47], [0.326, 7.152, 24.523], [2.11, 2.587, 18.876], [9.162, 9.278, 20.468], [5.58, 9.545, 22.514], [5.573, 1.574, 22.71], [7.322, 5.416, 20.83], [9.076, 8.298, 24.097], [7.322, 5.71, 22.997], [0.342, 5.451, 20.883], [2.025, 7.923, 18.841], [3.822, 0.461, 22.993], [7.313, 4.343, 24.473], [2.079, 9.546, 22.509], [9.204, 10.532, 18.83], [5.569, 3.049, 24.098], [7.229, 0.214, 20.744], [0.311, 0.191, 20.871], [5.526, 9.247, 20.36], [9.064, 4.297, 22.515], [7.327, 7.151, 24.524], [2.07, 4.296, 22.513], [5.716, 8.795, 17.032], [0.315, 4.343, 24.47], [3.818, 4.346, 24.47], [7.326, 2.908, 20.584], [2.596, 9.217, 17.298], [10.677, 9.591, 15.017], [2.263, 1.664, 12.471], [1.948, 10.511, 18.925], [5.628, 2.217, 18.737], [9.179, 9.597, 16.22], [2.686, 8.892, 12.411], [5.856, 9.265, 14.938], [9.77, 4.283, 16.31], [9.179, 5.505, 18.901], [7.328, 6.645, 19.174], [9.035, 6.187, 12.688], [4.902, 1.971, 13.801], [1.275, 0.747, 14.825], [0.989, 2.596, 13.746], [1.949, 3.048, 15.438]]}, "run_times": ["melt and quench of 2 cells with the learned potential PET-MAD, 64 runs (160 atoms): 2,066 to 4,854 s each on 4 vCPUs (AMD EPYC, Intel Xeon).", "r²SCAN relaxation, 127 runs (160 atoms): 124 to 1,353 s each on 16 vCPUs (AMD EPYC, Intel Xeon).", "HSE06 single point, 4 runs (160 atoms): 469 to 1,361 s each on 16 vCPUs (AMD EPYC, Intel Xeon)."]}